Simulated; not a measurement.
{"material": "amorphous Sm₀.₆Y₀.₄O₁.₅ on GaN", "family": "amorphous insulators on GaN and silicon carbide", "design": {"channel": "GaN", "host": "Sm", "guest": "Y", "share": 0.4, "nitrogen": 0}, "what": "one cell of amorphous Sm₀.₆Y₀.₄O₁.₅", "formula": "Sm24Y16O60", "method": "Quenched from the melt with the learned potential PET-MAD, which also gave the vibrations, and relaxed with its cell in r²SCAN (our DFT code). The gap with vibrations is from one snapshot, so its difference from the gap at rest is noisy. A gap is at Γ. It passes over one filled level for every 20 anions, and up to as many empty ones that are spread over fewer than ten atoms. The optical permittivity is from r²SCAN in VASP.", "check_against_measurements": {"summary": "Barriers for holes were compared with 18 photoemission values from three groups, mostly of simple oxides on GaN. A change of insulator within one group's values was 0.63 eV off, against 1.03 eV for predicting no change, but among the metal oxides alone it was hardly better than predicting no change. Barriers for electrons failed the same check (1.6 eV off, no better than no change), and oxynitrides, the interface's own dipole and the other properties are unchecked.", "properties": {"barrier for holes": {"bar": "missed, with an error in a change of 0.63 eV, where 0.5 was allowed and predicting no change gives 1.03", "least_change_taken_as_resolved": "0.65 eV"}}, "failed": {"barrier for electrons": "an error in a change of 1.63 eV, against a bar of 0.50 and 1.60 for predicting no change"}}, "caveats": ["The learned potential treated Sm as Y. DFT has Sm with its 4f shell in the core, so the edges leave out any 4f levels.", "The hybrid's gaps of these glasses can miss those of real films by about 2 eV either way. Silica's is 9.9 eV against a measured 8.9 (Afanas'ev and Stesmans, 2000), and MgO's barriers on GaN are 2.3 eV for holes and 0.1 for electrons, against a measured 1.2 and 2.8 (Supardan and colleagues, 2019)."], "caution": "Some of these results are doubtful; see the notes after them.", "quench_ps": 14.1, "partly_crystallised": false, "density_g_cm3": 6.479, "optical_permittivity_zz": 4.028, "gap_ev": {"r2scan": 3.981, "hse06": 4.952, "dielectric_dependent_pbe0": 5.674, "dielectric_dependent_pbe0_with_vibrations": 5.449}, "cations": {"Sm": {"anions_around": 6.292, "median_bond_angstrom": 2.358}, "Y": {"anions_around": 6.312, "median_bond_angstrom": 2.305}}, "largest_force_left_ev_angstrom": 0.023, "structure_from_learned_potential": {"lattice_angstrom": [[11.33, 0.0, 0.0], [0.0, 11.33, 0.0], [0.0, 0.0, 11.33]], "sites_fractional": [["O", 0.2771, 0.7805, 0.0595], ["Sm", 0.6713, 0.4217, 0.1483], ["Sm", 0.252, 0.6854, 0.8782], ["Sm", 0.9913, 0.9969, 0.7962], ["O", 0.8906, 0.6673, 0.589], ["O", 0.8793, 0.0577, 0.302], ["O", 0.1065, 0.2692, 0.9263], ["Sm", 0.9402, 0.3817, 0.2688], ["Sm", 0.7629, 0.9311, 0.9589], ["Y", 0.4173, 0.4338, 0.955], ["O", 0.1519, 0.6126, 0.7238], ["O", 0.0136, 0.7154, 0.1907], ["Sm", 0.5156, 0.9366, 0.7569], ["Y", 0.8993, 0.6447, 0.3587], ["O", 0.945, 0.4764, 0.7624], ["O", 0.0567, 0.708, 0.9448], ["O", 0.2376, 0.2381, 0.2676], ["O", 0.8495, 0.8575, 0.799], ["Sm", 0.4277, 0.2881, 0.2663], ["O", 0.1097, 0.9514, 0.2156], ["Y", 0.187, 0.6232, 0.1685], ["Sm", 0.7715, 0.4117, 0.8319], ["O", 0.5273, 0.6968, 0.4757], ["O", 0.5855, 0.8098, 0.9756], ["O", 0.8233, 0.3925, 0.0213], ["Y", 0.4705, 0.3859, 0.6791], ["O", 0.4223, 0.5721, 0.8026], ["Y", 0.0267, 0.177, 0.5693], ["O", 0.5673, 0.5551, 0.04], ["Sm", 0.6034, 0.6479, 0.858], ["O", 0.7684, 0.3063, 0.2771], ["O", 0.1274, 0.116, 0.7184], ["Y", 0.4178, 0.5943, 0.346], ["O", 0.136, 0.0426, 0.4701], ["O", 0.1741, 0.9603, 0.8793], ["O", 0.0531, 0.8437, 0.6758], ["O", 0.2399, 0.5138, 0.9807], ["Sm", 0.6532, 0.7152, 0.1442], ["O", 0.377, 0.3004, 0.4812], ["O", 0.1082, 0.359, 0.6094], ["O", 0.5888, 0.7557, 0.7007], ["Y", 0.2267, 0.9427, 0.6741], ["Sm", 0.2261, 0.8905, 0.371], ["O", 0.9508, 0.007, 0.985], ["Y", 0.1432, 0.6679, 0.5265], ["O", 0.6434, 0.5064, 0.6851], ["Sm", 0.079, 0.1275, 0.2931], ["O", 0.5851, 0.2524, 0.6061], ["O", 0.7925, 0.6135, 0.8928], ["Sm", 0.7028, 0.1216, 0.2336], ["O", 0.0195, 0.8024, 0.4185], ["O", 0.6088, 0.9442, 0.2042], ["Y", 0.1389, 0.4149, 0.7902], ["O", 0.654, 0.0452, 0.8271], ["O", 0.0431, 0.5271, 0.4195], ["O", 0.0116, 0.245, 0.1568], ["O", 0.4328, 0.0327, 0.9532], ["O", 0.7849, 0.5071, 0.448], ["O", 0.8951, 0.0439, 0.6248], ["Sm", 0.2115, 0.3826, 0.4358], ["O", 0.8329, 0.2827, 0.5621], ["O", 0.399, 0.9752, 0.3827], ["O", 0.3538, 0.8162, 0.7709], ["O", 0.596, 0.9894, 0.5693], ["O", 0.5696, 0.182, 0.3654], ["Sm", 0.18, 0.3389, 0.0991], ["Sm", 0.7322, 0.1391, 0.6704], ["Sm", 0.9011, 0.8674, 0.5541], ["Y", 0.9531, 0.686, 0.7776], ["O", 0.7908, 0.5766, 0.2039], ["Sm", 0.9133, 0.21, 0.9936], ["Y", 0.9327, 0.4463, 0.5711], ["O", 0.2451, 0.6995, 0.3327], ["Sm", 0.2712, 0.1512, 0.8654], ["O", 0.8172, 0.8073, 0.1001], ["Sm", 0.5642, 0.8763, 0.3875], ["O", 0.7405, 0.1133, 0.0439], ["O", 0.3227, 0.3342, 0.7886], ["Sm", 0.9169, 0.8832, 0.2522], ["Y", 0.4066, 0.6886, 0.6325], ["O", 0.3482, 0.2683, 0.0251], ["Sm", 0.445, 0.8918, 0.0858], ["O", 0.8349, 0.2272, 0.8162], ["O", 0.047, 0.4854, 0.1434], ["O", 0.0344, 0.2844, 0.4023], ["O", 0.4912, 0.7445, 0.2379], ["O", 0.2981, 0.466, 0.2443], ["O", 0.5715, 0.3433, 0.8601], ["Y", 0.9162, 0.6052, 0.0541], ["O", 0.5491, 0.4438, 0.3156], ["O", 0.2744, 0.8074, 0.5446], ["O", 0.3785, 0.0662, 0.6969], ["Sm", 0.6737, 0.3394, 0.445], ["Y", 0.1023, 0.8798, 0.035], ["Sm", 0.4542, 0.1211, 0.5161], ["O", 0.3149, 0.5478, 0.5215], ["Y", 0.5705, 0.1726, 0.9593], ["O", 0.7705, 0.7954, 0.3984], ["O", 0.5675, 0.2614, 0.1311], ["Y", 0.6918, 0.6458, 0.5633]]}, "structure_after_r2scan": {"lattice_angstrom": [[11.459, -0.019, -0.279], [-0.019, 11.589, -0.062], [-0.279, -0.062, 11.57]], "sites_fractional": [["O", 0.2799, 0.7807, 0.0595], ["Sm", 0.6735, 0.4197, 0.1432], ["Sm", 0.2475, 0.6911, 0.8715], ["Sm", 0.9973, 0.9912, 0.7973], ["O", 0.8804, 0.6736, 0.5863], ["O", 0.8853, 0.0547, 0.3047], ["O", 0.1073, 0.2701, 0.9237], ["Sm", 0.9416, 0.392, 0.2673], ["Sm", 0.7665, 0.9216, 0.9531], ["Y", 0.4127, 0.4353, 0.9495], ["O", 0.1432, 0.6097, 0.7149], ["O", 0.0378, 0.7392, 0.1626], ["Sm", 0.5162, 0.9355, 0.7521], ["Y", 0.8792, 0.641, 0.3777], ["O", 0.9452, 0.4755, 0.7567], ["O", 0.0541, 0.7158, 0.9328], ["O", 0.2398, 0.248, 0.2804], ["O", 0.8491, 0.8538, 0.7867], ["Sm", 0.4282, 0.2918, 0.245], ["O", 0.1145, 0.9583, 0.2125], ["Y", 0.1953, 0.6285, 0.162], ["Sm", 0.7724, 0.4085, 0.8283], ["O", 0.5258, 0.6912, 0.4823], ["O", 0.5822, 0.8087, 0.9778], ["O", 0.8184, 0.38, 0.0211], ["Y", 0.4672, 0.3798, 0.6826], ["O", 0.4184, 0.5707, 0.799], ["Y", 0.0315, 0.1747, 0.5705], ["O", 0.5626, 0.5568, 0.0423], ["Sm", 0.6017, 0.6438, 0.8643], ["O", 0.7689, 0.3097, 0.2857], ["O", 0.1313, 0.1115, 0.7184], ["Y", 0.4156, 0.593, 0.3488], ["O", 0.1411, 0.0401, 0.4762], ["O", 0.1818, 0.958, 0.8824], ["O", 0.0561, 0.8408, 0.6731], ["O", 0.2366, 0.5142, 0.9708], ["Sm", 0.6481, 0.714, 0.1561], ["O", 0.3782, 0.311, 0.5131], ["O", 0.1088, 0.3546, 0.6159], ["O", 0.5853, 0.7509, 0.7044], ["Y", 0.2258, 0.9414, 0.6687], ["Sm", 0.2286, 0.8851, 0.366], ["O", 0.9547, 0.9964, 0.9872], ["Y", 0.1424, 0.6676, 0.522], ["O", 0.6317, 0.5021, 0.6831], ["Sm", 0.0812, 0.1304, 0.2972], ["O", 0.5852, 0.2506, 0.6121], ["O", 0.799, 0.6114, 0.8896], ["Sm", 0.7032, 0.1202, 0.2372], ["O", 0.0153, 0.792, 0.4141], ["O", 0.6077, 0.937, 0.2071], ["Y", 0.138, 0.4159, 0.793], ["O", 0.6586, 0.0444, 0.8272], ["O", 0.0327, 0.5282, 0.4248], ["O", 0.0149, 0.2537, 0.1598], ["O", 0.4424, 0.0464, 0.9529], ["O", 0.7761, 0.5101, 0.4608], ["O", 0.902, 0.0469, 0.6212], ["Sm", 0.2143, 0.3845, 0.4405], ["O", 0.834, 0.2833, 0.5671], ["O", 0.398, 0.9767, 0.3752], ["O", 0.3523, 0.8152, 0.7655], ["O", 0.5934, 0.9886, 0.57], ["O", 0.562, 0.1858, 0.3634], ["Sm", 0.1766, 0.3501, 0.099], ["Sm", 0.7328, 0.133, 0.6663], ["Sm", 0.8992, 0.8697, 0.5492], ["Y", 0.9516, 0.6822, 0.7715], ["O", 0.8033, 0.5743, 0.2073], ["Sm", 0.9147, 0.2017, 0.9959], ["Y", 0.9365, 0.4387, 0.5709], ["O", 0.2427, 0.6931, 0.3325], ["Sm", 0.2739, 0.1513, 0.8653], ["O", 0.8149, 0.7945, 0.0976], ["Sm", 0.5625, 0.8722, 0.391], ["O", 0.7461, 0.1013, 0.0472], ["O", 0.3224, 0.3357, 0.7961], ["Sm", 0.9226, 0.8779, 0.2484], ["Y", 0.4053, 0.6854, 0.6335], ["O", 0.3524, 0.2843, 0.0428], ["Sm", 0.4463, 0.9007, 0.0814], ["O", 0.8296, 0.2231, 0.8194], ["O", 0.0473, 0.5011, 0.1396], ["O", 0.0315, 0.2864, 0.4087], ["O", 0.4843, 0.7404, 0.2468], ["O", 0.2978, 0.4717, 0.2401], ["O", 0.5699, 0.347, 0.867], ["Y", 0.9193, 0.6253, 0.0557], ["O", 0.5451, 0.4458, 0.3091], ["O", 0.274, 0.8058, 0.5443], ["O", 0.3762, 0.0632, 0.6932], ["Sm", 0.6662, 0.3426, 0.4495], ["Y", 0.1091, 0.8784, 0.0382], ["Sm", 0.4453, 0.1238, 0.5121], ["O", 0.3104, 0.5542, 0.5183], ["Y", 0.5878, 0.1736, 0.9528], ["O", 0.7647, 0.7947, 0.3833], ["O", 0.5797, 0.2504, 0.1262], ["Y", 0.6849, 0.6407, 0.5784]]}, "notes_on_the_results": {"known_limit": "Against 12 measured cases on GaN and SiC, ten of this method's conduction edges were within about 0.8 eV, as often high as low. MgO's was about 3 eV too low, and that of an oxide of Al and Ti 1.5 eV too high. So a change in the barrier for electrons between insulators was no better than predicting none. Where our DFT code holds a lanthanide's 4f shell in the core, it uses pslibrary's PAW files with an added f projector. That projector was set by agreement with VASP, so a repeat in VASP isn't wholly independent. "}, "run_times": ["r²SCAN and HSE06 on the channel's crystal in our DFT code (4 atoms): 11 s on 16 vCPUs (Intel Xeon).", "melt, quench and vibrations of the glass with PET-MAD, 6 runs (100 atoms): 1,349 to 2,291 s each on 4 vCPUs (AMD EPYC).", "r²SCAN relaxation of the glass in our DFT code, 6 runs (100 atoms): 119 to 836 s each on 16 vCPUs (AMD EPYC, Intel Xeon).", "levels of the glass in our DFT code, once with HSE06 and twice with dielectric-dependent PBE0, 6 runs (100 atoms): 245 to 994 s each on 16 vCPUs (AMD EPYC, Intel Xeon).", "melt and quench of the insulator on the channel with PET-MAD, 10 runs (277 atoms): 1,003 to 1,555 s each on 16 vCPUs (AMD EPYC).", "r²SCAN relaxation of the stack in our DFT code, 10 runs (367 atoms): 505 to 1,179 s each on 16 vCPUs (AMD EPYC, Intel Xeon)."]}